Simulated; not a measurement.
{"formula": "InZr4S8", "space_group": "F-43m", "property": "relaxed structure and formation energy", "method": {"name": "r²SCAN", "program": "dft", "known_error": "On compounds other than oxides and halides in our tests, it missed measured formation enthalpies by 0.06 eV per atom and volumes by 1.6% on average. Its competing phases and elements may have used any of our builds. Put on one zero, their energies agreed within 0.13 meV per atom in nine of ten, but about one magnetic run in fifty ended in another state."}, "notes": ["A learned potential took the relaxation's first steps, and DFT finished it. No distortion of lower symmetry was looked for, except any that an order of spins or orbitals brings, so the crystal may be unstable against one.", "The hull is built from a list of measured and predicted phases of these elements, in the same method. Most of those were relaxed by a learned potential and then loosely by DFT, which in a few left the potential's cell as it was.", "In our tests the cohesive energies of 22 transition metals missed by 0.4 eV per atom on average, and a compound carries its elements' errors in proportion.", "The states at the Fermi level are averaged over about 0.1 eV.", "A label such as S1 counts that element's sites, in the structure's order.", "The formation energy is relative to tetragonal In, ω-Zr (lower in r²SCAN than its usual form) and orthorhombic S₈."], "caution": "Some of these results are doubtful; see the notes after them.", "structure": {"cell": {"a": 10.64}, "sites": [["In", "4a", 0, 0, 0], ["Zr", "16e", 0.3844, 0.3844, 0.3844], ["S", "16e", 0.135, 0.135, 0.135], ["S", "16e", 0.6225, 0.6225, 0.6225]], "relaxed_in": "r²SCAN", "before_relaxation": {"source": "a calculated one from the Alexandria database", "space_group": "F-43m", "cell": {"a": 10.697}, "sites": [["In", "4a", 0, 0, 0], ["Zr", "16e", 0.3838, 0.3838, 0.3838], ["S", "16e", 0.1356, 0.1356, 0.1356], ["S", "16e", 0.6224, 0.6224, 0.6224]]}}, "values": {"formation_energy_eV_per_atom": -1.612, "energy_above_hull_meV_per_atom": 45, "cohesive_energy_eV_per_atom": 5.37, "band_gap_eV": 0.0, "states_at_fermi_level_per_eV_per_atom": 0.29, "unenhanced_sommerfeld_coefficient_mJ_per_K2_per_mol_of_atoms": 0.68, "density_g_per_cm3": 4.06, "volume_Å3_per_atom": 23.16, "magnetic_order": "antiferromagnetic", "kind_of_order_is_decided_in_this_method": true, "net_moment_μB_per_formula_unit": 0.0, "dimensions_of_bonding": 3, "is_polar": false, "nearest_neighbours_Å": {"In–S": 2.49, "Zr–S": 2.54}, "neighbours": {"In": "4 S at 2.49 Å [InS₄ tetrahedron]", "Zr": "6 S (3 at 2.54 and 3 at 2.67 Å) [ZrS₆ octahedron, angles 81 to 93°]", "S1": "1 In at 2.49 Å and 3 Zr at 2.67 Å", "S2": "3 Zr at 2.54 Å"}, "shortest_distances_of_other_pairs_Å": {"Zr–Zr": 3.48}, "lowest_mixture_of_other_formulas": [{"formula": "Zr5S8", "space_group": "R-3m", "share_of_atoms": 0.5, "formation_energy_eV_per_atom": -1.854, "structure_is_by_analogy": true}, {"formula": "ZrS2", "space_group": "P-3m1", "share_of_atoms": 0.346, "formation_energy_eV_per_atom": -1.793, "structure_is_from": "the Materials Project"}, {"formula": "InS", "space_group": "P6_3/mmc", "share_of_atoms": 0.154, "formation_energy_eV_per_atom": -0.707, "structure_is_by_analogy": true}], "energy_above_that_mixture_meV_per_atom": 45}, "notes_on_the_results": {"notes": ["Through its 4 S, In shares corners with 12 Zr. Through its 6 S, Zr shares edges with 6 Zr, and corners with 3 In.", "Another structure of this formula, one from Alexandria in space group R-3m, lies 41 meV per atom below the crystal. That structure has a formation energy of −1.653 eV per atom and 26.9 Å³ per atom, and is listed with 13 atoms in its primitive cell. On its own mesh of k-points, that structure's gap is zero in r²SCAN.", "The InS in the mixture lies 5 meV per atom below a measured form, which is in space group Pnnm (COD 1540925).", "Only some starts reach its moments, and DFT often gives such a metal moments that the real one lacks, so this one's may not be real."]}, "run_times": {"relaxation_and_ground_state": ["The learned potential PET-MAD, first guess at the structure, which DFT may not use (13 atoms): 13 s on 4 vCPUs (Intel Xeon).", "r²SCAN single point, 9 runs (13 atoms): from 11 s (128 k-points, light settings) to 41 s (5×5×5 k-mesh, spin-polarised, light settings) on 4 vCPUs (Intel Xeon), summing to 3.8 min.", "r²SCAN single point, 5 runs (spin-polarised): from 9 s (26 atoms, 64 k-points, light settings) to 29 s (26 atoms, 216 k-points) on 16 vCPUs, summing to 82 s.", "r²SCAN relaxation (13 atoms, 5×5×5 k-mesh, 7 steps): 47 s on 4 vCPUs (Intel Xeon).", "r²SCAN relaxation (26 atoms, 64 k-points, spin-polarised, 5 steps): 22 s on 16 vCPUs (AMD EPYC).", "r²SCAN single point with band energies (26 atoms, 216 k-points, bands at 66 k-points, spin-polarised): 40 s on 16 vCPUs (AMD EPYC).", "Together these used 58 vCPU-minutes."]}}